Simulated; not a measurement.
{"property": "binding of a point defect to a dislocation", "host": "Si", "host_structure": "diamond-cubic", "dislocation": "90° Shockley partial", "burgers_vector": "1/6⟨112⟩, 2.22 Å long", "line": "⟨110⟩", "glide_plane": "{111}", "form": "glide set, with the single-period reconstruction, which in r²SCAN lies 0.06 eV/Å above the lowest form found", "defect": "Ti in place of Si", "series": ["Substitutes for Si, and its vacancy, at the 90° Shockley partial (single period) in Si, by defect", "Ti in place of Si at the dislocations of Si, by dislocation", "Substitutional Ti at the 90° Shockley partial (single period) in diamond-cubic elements, by host"], "definition": "The defect's energy in the perfect crystal less that at its best place found at the core, each over the same cell without it, so that a positive value means attraction. The defect is defined by the atoms added and removed, and may take any shape. The main value has the Fermi level at the middle of each method's own gap, and on each side the charge that HSE06 makes stable there, among those found. The cores' own bands keep their filling.", "cell": "A periodic cell of 576 atoms, 15.4 Å long along the line, has two straight dislocations of opposite sign, joined by a ribbon of intrinsic stacking fault. Each lies 19 Å from the nearest other, and the cell was strained to cancel its mean stress, except along the line. One dislocation takes the defect.", "method": "Plane-wave PAW DFT in our DFT code, at 0 K, with no vibrations or spin–orbit coupling. Every run has a cutoff of 330 eV (the middle of its fade, and below the program's default for many elements) and Gaussian smearing of 0.01 eV. r²SCAN relaxed the structures, at its own lattice. The values in HSE06 and a dielectric-dependent r²SCAN hybrid (8.5% exact exchange, which is 1/ε∞ in r²SCAN) are single points on those. Each supercell's energy follows our DFT code's search for lower electronic states, magnetic ones included. The reference is a perfect supercell of 576 atoms with the same length along the line. Forces are under 0.02 eV/Å, at the k-point (¼, ¼, ¼). Charged cells have Kumagai and Oba's correction, with r²SCAN's static permittivity (a mean of 11.7), and the two cells are aligned by the potential at the atoms farthest from the cores. A charge counts only where our own test finds its carriers bound to the defect, and not spread through the cell or along a core. A carrier that only a hybrid's own relaxation would trap is missed.", "search": "At the core the learned potential PET-MAD made 64 relaxations, from unlike sites and from random leaps. At each charge of the main search another learned potential relaxed 44 starts. DFT relaxed 22 structures: the lowest of those and some sites picked for their strain or bonding, and at other charges its own lowest and some with a bond opened. The perfect crystal was searched likewise, with 11 in DFT.", "known_errors": "This kind of calculation missed its small check against measurements. In Si, r²SCAN binds neutral O 44% and neutral B 90% more strongly than measured, and neutral Au 53% more weakly, though measurements average over sites. A weaker check of sites, mostly against images of nitride alloys, passed with 9 of 10: in eight cases in GaN, AlN and diamond (four from one experiment) r²SCAN puts the solute on the observed side of the core, as its size alone would, and in GaN it picks the dislocation that gathers more Al, but not the one that gathers more Mg. Binding energies in other hosts, and the charge levels, are unchecked. In 15 repeats, a cell with 1.8 times the atoms changed r²SCAN's binding by 0.025 eV (3%) on average, and by up to 0.08 eV (20%) for a charged dopant in GaAs. In 5, a longer line changed it by 0.016 eV (1%) on average. In 29 random cases, two searches from different seeds, one twice as wide and neither with exchanges of atoms, gave main values within 0.05 eV in 25. For a vacancy and an interstitial in SiC they differed by 0.6 and 0.7 eV (19 and 66%). In 6 cases the energy at some charge differed by over 0.1 eV, so the other charges and the levels are less sure. On 67 bindings in 14 semiconductors, r²SCAN in VASP differed by 0.024 eV (2%) on average, and at most by 0.18 eV (43%), for Cu in InP. That leaves out five in which VASP ended in another spin state, and those in which it gave no value. In 58 tests of r²SCAN, PBEsol and RPBE on small cells, these settings gave forces within 0.5% of those at 600 eV with the default cores.", "doubts": ["Some of these results are doubtful; see the notes after them."], "charge": {"at_the_core": 0, "in_the_perfect_crystal": 0}, "binding_energy_eV": {"r²SCAN": 1.45, "HSE06": 1.46, "dielectric-dependent r²SCAN hybrid": 1.42}, "agreement": "All find attraction. They span 0.04 eV, or 3% of their mean size.", "by_charge": {"+2": {"r²SCAN at the core": "leaves holes in a band", "r²SCAN in the perfect crystal": "9 Si at 2.50–3.06 Å, 0.0 μB, and metastable, as freeing carriers to a band gains 0.60 eV"}, "+1": {"r²SCAN at the core": "leaves holes in a band", "r²SCAN in the perfect crystal": "9 Si at 2.50–2.96 Å, 1.0 μB, and metastable, as freeing carriers to a band gains 0.52 eV"}, "0": {"r²SCAN at the core": "6 Si at 2.48–2.83 Å, 0.0 μB", "r²SCAN in the perfect crystal": "4 Si at 2.50 Å, 0.0 μB", "binding_eV": {"r²SCAN": 1.45, "HSE06": 1.46}}, "−1": {"r²SCAN at the core": "7 Si at 2.47–3.00 Å, 1.0 μB", "r²SCAN in the perfect crystal": "4 Si at 2.49 Å, 1.0 μB", "binding_eV": {"r²SCAN": 1.61, "HSE06": 1.48}}, "−2": {"r²SCAN at the core": "leaves electrons in a band", "r²SCAN in the perfect crystal": "leaves electrons in a band"}}, "charge_levels": {"about": "Transitions between the charges that count, in eV above the perfect crystal's valence edge, so with no shallow, hydrogen-like ones. HSE06 has only the charges that r²SCAN makes stable, or nearly so, in or near its gap, at the core or in the crystal. The core's are given only within the window in which the clean core stays neutral, as judged by the clean array's bands and by opening a bond to trap two carriers.", "r²SCAN": {"crystal's_gap": 0.77, "in_the_perfect_crystal": "none found", "window": [0.08, 0.59], "at_the_core": "none found", "binding_eV_with_the_Fermi_level_at_the_window's_ends": [1.45, 1.45]}, "HSE06": {"crystal's_gap": 1.15, "in_the_perfect_crystal": {"0/−1": 0.96}, "window": [0.1, 0.98], "at_the_core": {"0/−1": 0.93}, "binding_eV_with_the_Fermi_level_at_the_window's_ends": [1.46, 1.48]}}, "by_place": {"about": "r²SCAN's binding at each unlike place that it relaxed, with the charge 0 there and in the perfect crystal.", "columns": ["x from the core's middle (Å)", "y", "the clean site's volume (% over the crystal's)", "nearest atoms", "binding (eV)"], "rows": [[0.6, -0.6, -1.2, "6 Si at 2.48–2.83 Å", 1.45], [0.7, 0.5, -1.2, "7 Si at 2.50–3.06 Å", 1.43], [-0.5, -0.5, 0.0, "6 Si at 2.51–2.86 Å", 1.31], [-2.9, -0.9, 0.0, "7 Si at 2.42–2.89 Å", 1.15], [-2.2, 0.6, 1.1, "5 Si at 2.49–3.08 Å", 1.06], [0.6, 3.4, 6.3, "4 Si at 2.51–2.58 Å", 0.5], [-0.4, -2.8, -6.1, "6 Si at 2.37–2.86 Å", 0.08], [-8.3, 9.9, 0.0, "4 Si at 2.50 Å", 0.02, "between the dislocations"]]}, "structures_in_r²SCAN": {"about": "Of the main states. Atoms are given in Å from the guest, with z along the line, and at the core y normal to {111}. The crystal's nearest neighbours are 2.36 Å apart. A Löwdin charge depends on its basis, and suits only a comparison of the two places.", "clean_core": {"period_ang": 3.85, "in_7.70_ang_of_line": {"rings_of_3_4_5_or_7_atoms": {"5": 2, "7": 6}, "atoms_without_their_four_usual_neighbours": {}}, "shortest_and_longest_bonds_ang": {"Si–Si": [2.31, 2.45]}, "least_and_greatest_bond_angle_deg": [97, 134]}, "at_the_core": {"ang_from_the_core's_middle": 0.9, "side": "the extra half-plane's (compressed)", "clean_site's_Voronoi_volume_percent_over_the_crystal's": -1.2, "clean_site's_neighbours": {"Si": 4}, "electron's_potential_energy_at_the_clean_site_over_the_far_atoms'_eV": -0.08, "nearest_atoms": "6 Si at 2.48–2.83 Å", "ang_off_its_site": 0.85, "host_atoms_that_moved_over_0.3_bonds": 0, "Lowdin_charge_e": 0.77, "moment_added_to_the_cell_muB": 0.0, "atoms": ["Ti 0.00 0.00 0.00", "Si -1.72 0.17 1.78", "Si 1.23 -2.17 0.06", "Si 1.83 1.02 -1.46", "Si 1.33 0.86 2.08", "Si -2.59 1.02 -0.29", "Si -1.58 0.07 -2.35", "Si -0.98 -2.97 -0.06", "Si 0.73 0.10 -3.27", "Si -2.04 -2.16 1.85", "Si -2.03 -2.20 -2.02", "Si 1.21 3.27 1.99", "Si 1.29 3.34 -1.84", "Si -2.28 3.37 -0.07", "Si 0.05 4.09 0.05", "Si 2.21 -3.02 -1.85", "Si 2.16 -2.95 2.04"]}, "in_the_perfect_crystal": {"nearest_atoms": "4 Si at 2.50 Å", "ang_off_its_site": 0.01, "host_atoms_that_moved_over_0.3_bonds": 0, "Lowdin_charge_e": 0.92, "moment_added_to_the_cell_muB": 0.0, "relaxation_volume_from_the_cell's_pressure_ang3": 9.2, "atoms": ["Ti 0.00 0.00 0.00", "Si 1.19 -0.84 -2.03", "Si 1.19 -0.84 2.04", "Si -2.36 -0.84 0.00", "Si 0.01 2.50 0.00", "Si 0.00 0.00 -3.87", "Si 0.00 0.00 3.88", "Si -3.36 0.00 -1.94", "Si -1.12 3.17 -1.94", "Si -3.36 0.00 1.95", "Si -1.12 3.17 1.95", "Si 2.25 3.17 0.00", "Si -2.24 -3.18 0.00", "Si 3.37 0.00 -1.94", "Si 1.13 -3.18 -1.94", "Si 3.37 0.00 1.94", "Si 1.13 -3.18 1.94"]}}, "notes_on_the_results": {"doubts": ["With the guest replaced by Si again, the dislocation relaxed up to 0.32 eV below the clean cell in r²SCAN. In every method such a fall is taken off the binding of each state whose core has changed in that way, which the main one's hasn't. A state that is only about halfway there is unsure by the whole fall, and a level includes any difference between its two charges' falls."]}, "run_times": ["r²SCAN relaxation of the host alone in the dipole's cell, with a search for lower electronic states, in our DFT code (576 atoms): 340 s on 32 vCPUs (AMD EPYC).", "a search of a defect's sites and shapes, with the learned potential PET-MAD, 2 runs (576 atoms): 266 to 289 s each on 16 vCPUs (AMD EPYC).", "r²SCAN relaxation of the defect in the dipole's cell, with a search for lower electronic states, in our DFT code, 22 runs (576 atoms): 48 to 104 s each on one H100.", "relaxations with a learned potential, and not DFT, 10 runs (576 atoms): 5 to 12 s each on one shared H100.", "r²SCAN relaxation of the host after the guest has left, in the dipole's cell, with a search for lower electronic states, in our DFT code, 3 runs (576 atoms): 27 to 31 s each on one H100.", "HSE06 single point of the defect in the dipole's cell, with a search for lower electronic states, in our DFT code, 2 runs (576 atoms): 87 to 94 s each on one H100.", "HSE06 single point of the host alone in the dipole's cell, with a search for lower electronic states, in our DFT code (576 atoms): 47 s on one H200.", "r²SCAN relaxation of carriers that the clean core traps, in the dipole's cell, with a search for lower electronic states, in our DFT code, 2 runs (576 atoms): 328 to 1,663 s each on 32 vCPUs (AMD EPYC).", "dielectric-dependent r²SCAN hybrid single point of the defect in the dipole's cell, with a search for lower electronic states, in our DFT code (576 atoms): 93 s on one H100.", "dielectric-dependent r²SCAN hybrid single point of the host alone in the dipole's cell, with a search for lower electronic states, in our DFT code (576 atoms): 59 s on one H200.", "r²SCAN relaxation of the host alone in the perfect supercell, with a search for lower electronic states, in our DFT code (576 atoms): 321 s on 32 vCPUs (AMD EPYC).", "r²SCAN relaxation of the defect in the perfect supercell, with a search for lower electronic states, in our DFT code, 11 runs (576 atoms): 46 to 107 s each on one H100.", "HSE06 single point of the defect in the perfect supercell, with a search for lower electronic states, in our DFT code, 3 runs (576 atoms): 70 to 234 s each on one H100.", "HSE06 single point of the host alone in the perfect supercell, with a search for lower electronic states, in our DFT code (576 atoms): 47 s on one H100.", "dielectric-dependent r²SCAN hybrid single point of the defect in the perfect supercell, with a search for lower electronic states, in our DFT code (576 atoms): 84 s on one H100.", "dielectric-dependent r²SCAN hybrid single point of the host alone in the perfect supercell, with a search for lower electronic states, in our DFT code (576 atoms): 56 s on one H200."]}